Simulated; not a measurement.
{"formula": "Cr2(SO4)3", "space_group": "R-3", "property": "lattice thermal conductivity", "of": {"temperature_K": 300}, "method": {"name": "the phonons' Boltzmann equation with three-phonon, four-phonon and isotope scattering but none by spins, and wave-like tunnelling between branches, on forces from r²SCAN+U", "program": "The DFT code, phono3py 4.13 and FourPhonon 1.3, with our own scripts for the force constants", "known_error": "Our test against measurement left out runs that failed such a check."}, "notes": ["The forces are those of the antiferromagnetic state that was calculated, at 0 K. Heat that the spins carry is left out, and so is their scattering of phonons. That scattering would lower the lattice's part, above all where the spins are disordered. In our test at 300 K, MnF₂, MnO and MnTe, and NiO and Fe₂O₃ with a U, came out at 0.7 to 1.4 times their measured conductivities, but Cr₂O₃ at 3.4 times.", "An element's sites are numbered in the order in which the structure lists them.", "Wavevectors q are in the reciprocal axes of the conventional cell.", "The remaining notes are on the crystal's structure and ground state.", "In our tests on oxides, the gap in r²SCAN with a U missed measured ones by 0.5 eV on average, and was about as often too wide as too narrow.", "r²SCAN+U can choose the wrong magnetic order, or give one to a crystal that really has none."], "caution": "Some of these results are doubtful; see the notes after them.", "values": {"conductivity_W_per_m_K": null}, "structure": {"cell": {"a": 8.139, "c": 22.098}, "sites": [["Cr", "6c", 0, 0, 0.1439], ["Cr", "6c", 0, 0, 0.3484], ["S", "18f", 0.0023, 0.2907, 0.7493], ["O", "18f", 0.0086, 0.8022, 0.1926], ["O", "18f", 0.0373, 0.2071, 0.0889], ["O", "18f", 0.0865, 0.2268, 0.7018], ["O", "18f", 0.0869, 0.2293, 0.4]], "relaxed_in": "r²SCAN+U (U = 1 eV on Cr)", "starting_structure": "a measured one from the Crystallography Open Database"}, "ground_state": {"method": "r²SCAN+U", "program": "dft", "energy_above_hull_meV_per_atom": 0, "magnetic_order": "antiferromagnetic"}, "notes_on_the_results": {"notes": ["The conductivity isn't settled, since the mesh of phonons is too coarse for it.", "The solution itself came to 2.15 W/(m K), as a mean over directions. That and the figures below may be far off, and count as no values. The force constants were fitted to the forces in 48 randomly displaced supercells, with Born charges found by perturbation theory with PBEsol+U, on the crystal as relaxed in that, with a U of 2.8 eV on Cr.", "By direction, the solution came to 2.15 W/(m K) in the plane of a and b, and 2.14 along c. These values by direction aren't settled, since the mesh of phonons is too coarse for them.", "The heat capacity is 2.07 MJ/(m³ K). In displacements as large as classical thermal motion's, the cubic forces are 13% of the harmonic ones. The strongest bonds set that figure, which says little of a loosely held atom. Over all the modes, most of which carry little heat, the phonons' widths are on average 2.6% of their frequencies. Four-phonon collisions make 30% of the scattering of those that carry the heat.", "Half of the heat is carried by phonons below 64 cm⁻¹, and nine tenths below 274, in a spectrum that reaches 1282 and whose widest gap runs from 684 to 1044. Half is carried by free paths of over 7.0 nm, in modes that hold 0.85% of the heat capacity. Half is carried by phonons that are faster than 2.8 km/s, and half by those that live longer than 2.8 ps. These medians follow whichever modes still carry the heat, so more scattering can raise them.", "By frequency, in steps of 50 cm⁻¹ from zero, the shares of the heat are 31, 28, 11, 8, 7, 9 and 3%, with 3% above 350. By branch, counted from the lowest at each wavevector, the first 6 carry 20, 14, 20, 4, 1 and 2%, and the other 96 together 39%.", "These are the 8 modes with the largest shares of the heat on this mesh of 225 wavevectors, each with its number of equivalent wavevectors, its frequency, speed and lifetime, and their joint share: branch 3 at q = (1/5, 0, 0), ×6, 57 cm⁻¹, 5.6 km/s, 9.6 ps, 10.5%; branch 1 at q = (1/5, 0, 0), ×6, 36 cm⁻¹, 3.8 km/s, 9.2 ps, 4.7%; branch 1 at q = (0, 1/5, 1/3), ×6, 35 cm⁻¹, 3.2 km/s, 16 ps, 4.6%; branch 3 at q = (0, 0, 1/3), ×2, 30 cm⁻¹, 5.7 km/s, 20 ps, 3.5%; branch 1 at q = (1/5, 0, 1/3), ×6, 38 cm⁻¹, 3.8 km/s, 8.8 ps, 3.5%; branch 3 at q = (1/5, 0, 1/3), ×6, 62 cm⁻¹, 4.4 km/s, 5.7 ps, 3.1%; branch 2 at q = (1/5, 0, 1/3), ×6, 44 cm⁻¹, 3.9 km/s, 7.1 ps, 3.1%; branch 2 at q = (1/5, 0, 0), ×6, 39 cm⁻¹, 4.0 km/s, 4.6 ps, 2.5%. The modes nearest Γ also stand for the longer waves that the mesh misses, so their shares, and those of the lowest frequencies, depend on the mesh. The four-phonon rates are sampled at random, so the lifetime and share of a mode that is scattered mostly that way can be far off.", "It would be 47% higher without four-phonon scattering, the same with one isotope of each element, and the same by relaxation times. Tunnelling between modes gives 27% of it, or 0.57 W/(m K), which is left out of the shares of the heat above. Our own correction for the longest sound waves, which phono3py's mesh samples poorly, gives 11% of the conductivity. In grains of 100 nm, whose walls scatter every phonon, it is 1.87 W/(m K), or 87% as much. Of the heat in those grains, tunnelling aside, half is carried below 94 cm⁻¹ and nine tenths below 283, and the lowest three branches carry 46%. Tunnelling isn't calculated again for the mean values without four-phonon scattering, with one isotope of each element and in grains, but is held at 0.57 W/(m K).", "By the fitted force constants, the lowest optical mode at Γ is 87 cm⁻¹, with 88% of its kinetic energy on O (38% on O3 and 25% on O1); and the lowest mode of the waves that double the cell, at q = (0, 0, 3/2), is 52 cm⁻¹, with 77% of its kinetic energy on O (43% on O1 and 15% on O2) and 14% on Cr (10% on Cr2).", "A separate calculation of its harmonic spectrum, by frozen waves, found no imaginary mode at its own wavevectors."]}, "run_times": {"this_property": ["Drawing of randomly displaced supercells: 3 s on 4 vCPUs (Intel Xeon).", "r²SCAN+U single point, 52 runs (spin-polarised): from 15 s (102 atoms, 2 k-points) to 81 s (170 atoms, 4 k-points) on 16 vCPUs (AMD EPYC), summing to 31 min.", "PBEsol+U single point (34 atoms, 25 k-points, spin-polarised): 24 s on 4 vCPUs (AMD EPYC).", "PBEsol+U single point (34 atoms, 98 k-points, spin-polarised): 27 s on 16 vCPUs (AMD EPYC).", "PBEsol+U relaxation (34 atoms, 25 k-points, spin-polarised, 6 steps): 21 s on 16 vCPUs (AMD EPYC).", "PBEsol+U single point with band energies, 4 runs (34 atoms, 98 k-points, spin-polarised): from 32 s (bands at 15 k-points) to 98 s (bands at 44 k-points) on 16 vCPUs, summing to 3.6 min.", "PBEsol+U DFPT permittivity and Born charges with their ground state (34 atoms, 50 k-points, 72-point k-mesh for the field's response in a reduced basis, spin-polarised): 9.3 min on 16 vCPUs (AMD EPYC).", "phono3py and FourPhonon, phonon Boltzmann transport with three-phonon scattering and randomly sampled four-phonon processes, after a fit of force constants to given forces (34 atoms, 225 three-phonon q-points): 7.6 min on 16 vCPUs (Intel Xeon).", "Together these used 14 vCPU-hours."]}}